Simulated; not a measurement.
{"formula": "SbF5", "space_group": "C2/c", "property": "effective masses", "method": {"name": "r²SCAN+rVV10 without spin–orbit coupling or phonons, as the bare bands' conductivity masses, averaged over each edge's carriers at 300 K", "program": "The DFT code and BoltzTraP2 26.3.1", "known_error": "We have no test on bands as narrow as its holes', whose masses depend strongly on the functional, and whose real carriers often hop as small polarons, while in our tests the electrons' masses of 12 semiconductors were 8% off HSE06's."}, "notes": ["A carrier's mass is the harmonic mean over directions.", "The distance to the next band is the least at one k-point, among the states within 0.1 eV of the edge.", "Coordinates of k are in the reciprocal axes of the conventional cell.", "The remaining notes are on the crystal's structure and ground state.", "The gap of a halide in r²SCAN+rVV10 is typically 25 to 35% too narrow, by our tests."], "caution": "The crystal's structure or ground state is in some doubt; see the notes after the results.", "structure": {"cell": {"a": 9.496, "b": 4.891, "c": 7.557, "beta": 113.87}, "sites": [["Sb", "4a", 0, 0, 0], ["F", "4e", 0, 0.1543, 0.25], ["F", "8f", 0.0925, 0.314, 0.959], ["F", "8f", 0.1924, 0.1523, 0.6382]], "relaxed_in": "r²SCAN+rVV10", "starting_structure": "a calculated one from the Alexandria database"}, "values": {"electron_mass_mₑ": 0.84, "electron_masses_by_direction_mₑ": {"along c": 0.73, "normal to the bc plane": 0.9, "along b": 0.92}, "electron_density_of_states_mass_mₑ": 0.83, "effective_density_of_conduction_states_at_300_K_per_cm3": 1.9e+19, "conduction_bottom_at": "Γ", "distance_to_the_next_conduction_band_eV": 1.88, "hole_mass_mₑ": 17, "hole_masses_by_direction_mₑ": {"along b": 14, "at 10° from the normal to the bc plane": 15, "at 10° from c": 29}, "hole_density_of_states_mass_mₑ": 20, "effective_density_of_valence_states_at_300_K_per_cm3": 2.2e+21, "valence_top_at": "zone-boundary point k = (0.5, 0.5, 0)", "distance_to_the_next_valence_band_eV": 0.0}, "ground_state": {"method": "r²SCAN+rVV10", "program": "dft", "energy_above_hull_meV_per_atom": 0, "magnetic_order": "none"}, "notes_on_the_results": {"notes": ["The remaining notes are on the crystal's structure and ground state.", "The crystal's relaxation moved far from the starting structure."]}, "run_times": {"this_property": ["r²SCAN+rVV10 single point with band energies, 5 runs (12 atoms, 60 k-points): from 7 s (bands at 104 k-points) to 11 s (bands at 320 k-points) on 16 vCPUs (AMD EPYC), summing to 50 s.", "BoltzTraP2, band interpolation and Boltzmann transport (12 atoms, 6 bands, 544 irreducible k-points): 11 s on 4 vCPUs (AMD EPYC).", "Together these used 14 vCPU-minutes."]}}